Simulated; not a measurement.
{"formula": "Ni2PtGe", "space_group": "Cmcm", "property": "plasma frequency and Fermi velocity", "method": {"name": "r²SCAN", "program": "The DFT code and BoltzTraP2 26.3.1", "known_error": "In our tests on 28 metals, its plasma frequencies missed the measured ones by 13% in the median and were mostly too high, most of all in the magnets Fe and FeSn, at 1.7 and 2.6 times the measured."}, "notes": ["BoltzTraP2 interpolated the bands from 832 irreducible k-points. The sums over the Fermi surface are at 300 K, without spin–orbit coupling. The plasma frequency is Drude's, unscreened. All electrons are taken to have one mean free path λ, which isn't calculated. Correlations that make electrons heavier are left out."], "caution": "The crystal's structure or ground state is in some doubt; see the notes after the results.", "values": {"plasma_frequency_eV": 4.55, "rms_fermi_velocity_1e5_m_per_s": 4.18, "resistivity_times_mean_free_path_1e-16_ohm_m2": 10.3, "lowest_plasma_frequency_eV": 4.32, "highest_plasma_frequency_eV": 4.81, "resistivity_times_mean_free_path_along_best_axis_1e-16_ohm_m2": 9.13, "resistivity_times_mean_free_path_along_worst_axis_1e-16_ohm_m2": 11.9}, "structure": {"cell": {"a": 3.615, "b": 8.421, "c": 6.763}, "sites": [["Ni", "8f", 0, 0.1369, 0.0571], ["Pt", "4c", 0, 0.4402, 0.25], ["Ge", "4c", 0, 0.7335, 0.25]], "relaxed_in": "r²SCAN", "starting_structure": "a calculated one from the Alexandria database"}, "ground_state": {"method": "r²SCAN", "program": "dft", "energy_above_hull_meV_per_atom": 74, "magnetic_order": "none"}, "notes_on_the_results": {"notes": ["The plasma frequency is 4.81 eV along b, 4.51 along c and 4.32 along a, with a root mean square of 4.55. On their own k-mesh, these sums have 0.59 states per eV and atom at the Fermi level.", "The resistivity times λ is 9.13 × 10⁻¹⁶ Ω m² along b, 10.1 along c and 11.9 along a, with a harmonic mean of 10.3.", "The remaining notes are on the crystal's structure and ground state.", "Another structure of this formula, one from Alexandria in space group P4/mmm, lies 57 meV per atom below the crystal."]}, "run_times": {"this_property": ["r²SCAN single point with band energies (8 atoms, 480 k-points, bands at 144 k-points): 11 s on 4 vCPUs (AMD EPYC).", "r²SCAN single point with band energies, 4 runs (8 atoms, 480 k-points): from 7 s (bands at 320 k-points) to 18 s (bands at 339 k-points) on 16 vCPUs, summing to 44 s.", "BoltzTraP2, band interpolation and Boltzmann transport, 3 runs (8 atoms, 7 bands): from 6 s (144 irreducible k-points) to 9 s (832 irreducible k-points) on 4 vCPUs, summing to 22 s.", "Together these used 14 vCPU-minutes."]}}